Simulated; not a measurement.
{"formula": "AgInTe2", "space_group": "I-42d", "property": "point defect", "of": {"defect": "F on Te's site"}, "method": {"name": "HSE06 supercell at one k-point, with the atoms held where r²SCAN+rVV10 left them after a search in PBEsol, and corrected for its size", "program": "VASP 6.6.1, with our DFT code for the band gap and the permittivities, and pydefect 0.10.1 for the correction", "known_error": "Twenty donors' levels were 0.13 eV from measured ones on average, but the eight deeper than 0.1 eV were 0.3 off and the worst 1.2."}, "notes": ["Charges from +1 to −1 were calculated, in a supercell of 48 atoms whose images lie 12.1 Å apart. There, at one mean-value k-point, away from Γ, VASP relaxed ten defect structures with PBEsol, and then, with r²SCAN+rVV10, the best at each charge that the defect held. A relaxation stops, often at its first step in the second functional, once it is predicted to gain under 4 meV more in the first or 8 meV in the second, and that gain is counted. One that runs out of steps may have up to 50 meV left. The size correction (after Kumagai and Oba) uses a static permittivity of 11.9 to 12.6 by axis.", "Only the nearest neighbours are listed, so longer bonds may be left out.", "The remaining notes are on the crystal's structure and ground state.", "r²SCAN+rVV10 puts Cu's and Ag's filled d levels too high, so such a compound's gap is typically 0.6 to 1.1 eV too narrow, and can close.", "With spin–orbit coupling a gap in r²SCAN+rVV10 is usually too narrow, so it needn't be nearer the real one than the gap without."], "values": {"host_band_gap_eV": 0.99, "stable_charges": [1, -1], "transition_levels": [{"charges": "+1/-1", "above_valence_band_eV": 0.85, "below_conduction_band_eV": 0.14}]}, "structure": {"cell": {"a": 6.476, "c": 12.758}, "sites": [["Ag", "4a", 0, 0, 0], ["In", "4b", 0, 0, 0.5], ["Te", "8d", 0.2457, 0.25, 0.125]], "relaxed_in": "r²SCAN+rVV10", "starting_structure": "a measured one from the Crystallography Open Database"}, "ground_state": {"method": "r²SCAN+rVV10", "program": "our DFT code", "energy_above_hull_meV_per_atom": 0, "magnetic_order": "none"}, "notes_on_the_results": {"notes": ["VASP then ran HSE06 on three of the defect's structures and on the perfect cell, with the atoms held. Those are the states that were stable in r²SCAN or might become so, and the hybrid hasn't tested any other charge. The valence-band top is the perfect cell's highest level, moved by r²SCAN's step from its k-point to the true top, and the gap of 1.0 eV is HSE06's by our DFT code. These values leave out spin–orbit coupling, which narrows the ground state's gap by 0.19 eV.", "As the Fermi level rises through the gap, the defect's charge goes from +1 to −1. (+1/−1) lies 0.85 eV above the valence-band top and 0.14 eV below the conduction-band bottom. It takes more than one electron at once (negative U), and there the charge 0 lies 0.14 eV higher by a hydrogen-like estimate.", "Counting from the valence-band top, the study from r²SCAN+rVV10's energies, in the same gap, has (+1/−1) at 0.68 eV.", "At a charge of +1, it has 2 In at 2.19 Å, where Te had 2 Ag at 2.77 Å and 2 In at 2.81 Å, and lies 1.2 Å off the site. At a charge of −1, it has 2 In at 2.09 to 2.30 Å, where Te had 2 Ag at 2.77 Å and 2 In at 2.81 Å, and lies 1.2 Å off the site, and one In atom has moved 1.8 Å towards the defect's site."]}, "run_times": {"this_property": ["Our DFT code, r²SCAN single point, 2 runs (8 atoms): 7 s (32 k-points) and 9 s (147 k-points) on 4 vCPUs (Intel Xeon 6975P-C).", "Our DFT code, r²SCAN single point with band energies, 3 runs (8 atoms): from 8 s (5×5×5 k-mesh, bands at 3 k-points) to 17 s (5×5×5 k-mesh, bands at 61 k-points) on 4 vCPUs, summing to 37 s.", "Our DFT code, HSE06 single point, 2 runs (8 atoms, 75 k-points): 43 to 45 s each on 16 vCPUs (AMD EPYC).", "Our DFT code, r²SCAN DFPT Γ-point phonons, permittivity and Born charges with their ground state (8 atoms, 147 k-points, 147-point k-mesh for the density and further k-points of its own for the field's response): 68 s on 16 vCPUs (AMD EPYC).", "pydefect, finite-size charge corrections, 13 runs: 2 to 3 s each on 4 vCPUs (AMD EPYC), summing to 27 s.", "Its runs, timed or not, include those on the perfect crystal, and the semilocal search for the defect's structures."]}}